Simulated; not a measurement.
{"formula": "Na4Fe2O5", "space_group": "P2_1/c", "property": "electric field gradients and quadrupole couplings", "method": {"name": "r²SCAN+U (U = 2.5 eV on Fe)", "program": "dft", "known_error": "In our tests on 74 crystals, none a known magnet or with a U, 83 quadrupole couplings lay typically 10% from the measured ones, but small ones can be far off, and in four salts with nearly degenerate d orbitals Fe's Mössbauer splittings were mostly 1.6 to 3 times too large."}, "notes": ["The gradients are for atoms at rest. Vzz is the tensor's principal value of largest size. A coupling is the size of eQVzz/h, for the isotope's tabulated quadrupole moment Q (Stone, IAEA, INDC(NDS)-0833, 2021). A site's number counts its element's sites in the structure's order.", "The gradients are those of the magnetic state, whose order, uneven filling of the orbitals or slight distortion can give a site a gradient or an asymmetry that the structure's symmetry forbids. Where it makes a site's atoms differ, the largest is given. An NQR line leaves out the hyperfine field of that order, which would split it.", "The remaining notes are on the crystal's structure and ground state.", "In our tests on oxides, the gap in r²SCAN with a U missed measured ones by 0.5 eV on average, and was about as often too wide as too narrow.", "r²SCAN+U can choose the wrong magnetic order, or give one to a crystal that really has none."], "caution": "Some of these results are doubtful; see the notes after them.", "structure": {"cell": {"a": 9.084, "b": 5.669, "c": 12.959, "beta": 118.18}, "sites": [["Na", "4e", 0.1064, 0.1142, 0.1239], ["Na", "4e", 0.2006, 0.5924, 0.0382], ["Na", "4e", 0.3038, 0.0732, 0.9647], ["Na", "4e", 0.3717, 0.6196, 0.8669], ["Fe", "4e", 0.0416, 0.6144, 0.1987], ["Fe", "4e", 0.4557, 0.1589, 0.797], ["O", "4e", 0.0513, 0.2398, 0.9447], ["O", "4e", 0.0807, 0.6697, 0.8213], ["O", "4e", 0.2573, 0.5123, 0.241], ["O", "4e", 0.3903, 0.0645, 0.2025], ["O", "4e", 0.4676, 0.7396, 0.0519]], "relaxed_in": "r²SCAN+U (U = 2.5 eV on Fe)", "starting_structure": "a measured one from the Crystallography Open Database"}, "values": {"sites": {"Na1": {"Vzz_1e21_V_per_m2": -0.65, "asymmetry": 0.56, "Vzz_axis": "at 84° to its shortest bond (to O)", "isotope": "23Na", "quadrupole_coupling_size_MHz": 1.64, "highest_NQR_line_MHz": 0.862}, "Na2": {"Vzz_1e21_V_per_m2": 1.28, "asymmetry": 0.34, "Vzz_axis": "at 63° to its shortest bond (to O)", "isotope": "23Na", "quadrupole_coupling_size_MHz": 3.22, "highest_NQR_line_MHz": 1.64}, "Na3": {"Vzz_1e21_V_per_m2": -1.86, "asymmetry": 0.77, "Vzz_axis": "towards a neighbouring O", "isotope": "23Na", "quadrupole_coupling_size_MHz": 4.68, "highest_NQR_line_MHz": 2.56}, "Na4": {"Vzz_1e21_V_per_m2": 1.95, "asymmetry": 0.42, "Vzz_axis": "at 81° to its shortest bond (to O)", "isotope": "23Na", "quadrupole_coupling_size_MHz": 4.9, "highest_NQR_line_MHz": 2.52}, "Fe1": {"Vzz_1e21_V_per_m2": 4.71, "asymmetry": 0.82}, "Fe2": {"Vzz_1e21_V_per_m2": 5.55, "asymmetry": 0.46}, "O1": {"Vzz_1e21_V_per_m2": 1.64, "asymmetry": 0.88, "isotope": "17O", "quadrupole_coupling_size_MHz": 1.01, "highest_NQR_line_MHz": 0.274}, "O2": {"Vzz_1e21_V_per_m2": 3.09, "asymmetry": 0.54, "isotope": "17O", "quadrupole_coupling_size_MHz": 1.92, "highest_NQR_line_MHz": 0.546}, "O3": {"Vzz_1e21_V_per_m2": 4.67, "asymmetry": 0.19, "isotope": "17O", "quadrupole_coupling_size_MHz": 2.89, "highest_NQR_line_MHz": 0.861}, "O4": {"Vzz_1e21_V_per_m2": 3.19, "asymmetry": 0.28, "isotope": "17O", "quadrupole_coupling_size_MHz": 1.98, "highest_NQR_line_MHz": 0.584}, "O5": {"Vzz_1e21_V_per_m2": -1.9, "asymmetry": 0.7, "isotope": "17O", "quadrupole_coupling_size_MHz": 1.17, "highest_NQR_line_MHz": 0.327}}}, "ground_state": {"method": "r²SCAN+U", "program": "dft", "energy_above_hull_meV_per_atom": 9, "magnetic_order": "antiferromagnetic"}, "notes_on_the_results": {"notes": ["Where the asymmetry is near 1, Vzz's sign and axis say little."]}, "run_times": {"this_property": ["r²SCAN+U single point with electric field gradients (44 atoms, 72 k-points, spin-polarised): 99 s on 16 vCPUs (AMD EPYC)."]}}